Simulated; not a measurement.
{"formula": "C15H17O4P", "space_group": "P2_1", "property": "refractive index and optical absorption", "method": {"name": "r²SCAN+rVV10 by independent particles, moved to HSE06's gap, without excitons, local fields, phonons or spin–orbit coupling", "program": "dft", "known_error": "In our tests on three crystals of molecules or rare-gas atoms the refractive index was 6 to 9% too high, partly because their relaxed cells are denser than the measured ones."}, "notes": ["Local fields, which are strong in a molecule or a molecular ion, would lower the index most along its bonds, and can halve the birefringence, though they hardly changed a carbonate's.", "The onsets rest on HSE06's gap, which is too narrow in such crystals, and leave out excitons, which lower a real edge and so take back much of that error, or reverse it. In our two tests, that gap lay 0.3 and 0.4 eV above the measured edge of absorption.", "The remaining notes are on the crystal's structure and ground state.", "In a crystal of molecules, the gap in r²SCAN+rVV10 was typically 35 to 45% narrower than by G₀W₀ in our tests."], "values": {"refractive_index_at_long_wavelengths": 1.72, "electronic_permittivity": 2.97, "refractive_index_at_589_nm": 1.77, "refractive_index_at_589_nm_by_polarisation": {"along b": 1.67, "at 32° from a": 1.81, "at 21° from c": 1.84}, "birefringence_at_long_wavelengths": 0.148, "birefringence_at_589_nm": 0.174, "abbe_number": 19, "onset_of_direct_absorption_at_1_per_μm_eV": 3.95, "onset_above_band_gap_eV": 0.23, "onset_of_direct_absorption_at_10_per_μm_eV": 4.0, "direct_absorption_at_589_nm_per_μm": 0, "efficiency_of_an_ideal_solar_cell_0.5_μm_thick_by_direct_absorption_percent": 0.0}, "structure": {"cell": {"a": 6.519, "b": 8.959, "c": 11.922, "beta": 100.53}, "sites": [["C", "2a", 0.0174, 0, 0.0385], ["C", "2a", 0.0544, 0.1621, 0.5972], ["C", "2a", 0.0706, 0.8584, 0.8363], ["C", "2a", 0.1069, 0.787, 0.7359], ["C", "2a", 0.1169, 0.4338, 0.1576], ["C", "2a", 0.1421, 0.504, 0.0587], ["C", "2a", 0.1999, 0.9249, 0.0353], ["C", "2a", 0.2019, 0.3257, 0.7569], ["C", "2a", 0.2334, 0.8535, 0.9345], ["C", "2a", 0.2574, 0.2312, 0.6601], ["C", "2a", 0.2909, 0.7168, 0.7298], ["C", "2a", 0.346, 0.3325, 0.5779], ["C", "2a", 0.4184, 0.1124, 0.7072], ["C", "2a", 0.4213, 0.7784, 0.9274], ["C", "2a", 0.4495, 0.7124, 0.8275], ["H", "2a", -0.0078, 0.0813, 0.6505], ["H", "2a", -0.004, 0.055, 0.1164], ["H", "2a", 0.0623, 0.749, 0.4301], ["H", "2a", 0.081, 0.4077, 0.7256], ["H", "2a", 0.1439, 0.2545, 0.8187], ["H", "2a", 0.2411, 0.4346, 0.2315], ["H", "2a", 0.2867, 0.5615, 0.0545], ["H", "2a", 0.237, 0.4221, 0.5457], ["H", "2a", 0.3155, 0.6673, 0.6504], ["H", "2a", 0.3209, 0.9198, 0.1108], ["H", "2a", 0.3387, 0.3857, 0.8015], ["H", "2a", 0.3644, 0.0454, 0.7725], ["H", "2a", 0.4509, 0.037, 0.6406], ["H", "2a", 0.4049, 0.1581, 0.1789], ["H", "2a", 0.4354, 0.6666, 0.2541], ["H", "2a", 0.4957, 0.3802, 0.6171], ["H", "2a", 0.4548, 0.2756, -0.0018], ["P", "2a", 0.1976, 0.1616, 0.4076], ["O", "2a", 0.0502, 0.2987, 0.3601], ["O", "2a", 0.0857, 0.0787, 0.4965], ["O", "2a", 0.2489, 0.0597, 0.3211], ["O", "2a", 0.3879, 0.2466, 0.4795]], "relaxed_in": "r²SCAN+rVV10", "starting_structure": "a measured one from the Crystallography Open Database"}, "ground_state": {"method": "r²SCAN+rVV10", "program": "dft", "energy_above_hull_meV_per_atom": 145, "magnetic_order": "none"}, "notes_on_the_results": {"notes": ["Every transition is moved up by 0.68 eV, which makes the least direct gap 3.95 eV, as in HSE06. The band gap in HSE06 is 3.72 eV, and without phonons nothing is absorbed between the two.", "The transition across r²SCAN+rVV10's least direct gap, at Γ, is weak: its Kane energy 2|p|²/m is 0.82 eV, as a mean over polarisations. The first transition at that point whose mean Kane energy is 1 eV or more lies 0.85 eV higher. But absorption is strong just above that gap, so the transition across the least direct gap doesn't describe the edge.", "Some polarisation reaches 1 per μm at 3.95 eV, and at 4.12 eV all of them do, a spread of 0.17 eV. The first polarisation lies at 45° from a and the last at 38° from a, 83° apart.", "Up to 11 eV, the mean ε₂, smoothed by 0.1 eV, has peaks of 2.1 at 4.2 eV, 5.9 at 5.0 eV, 2.6 at 5.8 eV and 1.9 at 7.6 eV.", "The remaining notes are on the crystal's structure and ground state.", "Its volume ends 7% smaller than in the measured structure from which it began. The calculation leaves out thermal and zero-point expansion."]}, "run_times": {"this_property": ["HSE06 single point with band energies (74 atoms, 12 k-points, bands at 6 k-points): 62 s on 32 vCPUs (Intel Xeon).", "r²SCAN+rVV10 single point with independent-particle optics (74 atoms, 30 k-points, 277 bands, k·p interpolation between the k-points): 2.6 min on 16 vCPUs (Intel Xeon).", "r²SCAN+rVV10 single point with independent-particle optics (74 atoms, 30 k-points, 1 k-point for the optics, 102 empty bands): 65 s on 16 vCPUs (Intel Xeon).", "Together these used 93 vCPU-minutes."]}}